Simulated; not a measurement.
{"title": "Electromigration barriers: the Al antisite with a vacancy in Al3Ir", "crystal": {"formula": "Al3Ir", "structure": "space group P6_3/mmc", "space group": "P6_3/mmc (194)", "r²SCAN conventional cell's edges in Å, and its angles": [4.272, 4.272, 7.746, 90.0, 90.0, 120.0]}, "method": "Plane-wave PAW DFT in our DFT code, in a periodic cell of 192 sites, at the perfect crystal's lattice at 0 K, with no spin–orbit coupling or zero-point energy. The learned potential PET-MAD proposed the starting structures, and gives none of the values. Structures and vibrations are r²SCAN's, without spin, with 0.25 eV of Gaussian smearing and k-points about 0.25 Å⁻¹ apart. Energies are single points on an interpolated mesh that is three times as fine, extrapolated from 0.15 eV of smearing to none, each with a search for lower electronic and magnetic states at 0.41 Å⁻¹. PBEsol and RPBE take those structures, scaled to their own volumes of the crystal. The smooth cutoff's middle is 570 eV in r²SCAN and 360 eV in the others. Each energy is corrected to zero pressure, by r²SCAN's stress and bulk modulus. In our usual cell, of 144 sites, the defect came too near its own image, so the whole search was repeated in this wider one. Forms or routes that had seemed lower in a narrower cell were then tried in this one by DFT, where they fitted. The runs below include every cell's, and our tests of size began from the usual cells. The chemical potentials, and the isolated defects of its binding energy, come from a bulk cell of 144 sites. The vibrations of the saddle of hop 19 and the saddle of hop 23 were run separately, in 98 minutes on an H100, and aren't among its listed runs.", "lab_check": "This method missed its lab check. The main method differed from the measured values of 12 energies of vacancies' formation and migration by 12% on average; 5 elements' activation energies of self-diffusion by 3% on average; 5 elements' diffusion coefficients at high temperatures by a factor of 6.9 on average (all too low); 7 tracers' activation energies in compounds by 27% on average (5 too high); and 4 tracers' diffusion coefficients in compounds by a factor of 110 on average (all too low). Those are in Al, Co, Cu, Mo, MoSi2, Ni2Si, Ni3Al, NiAl, TiAl and W, and we found no firm value for Ru, Rh or Ir. Only the compounds' tracers were outside our limits. Compounds were taken as exactly stoichiometric, though a slight excess of one element can move their energies by more than these misses.", "our_tests": "In r²SCAN, in five or six crystals of high symmetry, cells of over twice the size moved 24 single defects' formation energies by 2% on average (0.13 eV at most), and 10 vacancies' barriers by 2% (0.08 eV). One of those cells' 9 searches for an interstitial missed its lowest form, by 0.2 eV. Denser k-points moved such energies by under 1% on average, and prefactors by up to threefold. A second search, on another potential, repeated 20 of 20 defects' barriers, and VASP's single points differed on 13 by under 1% on average (0.04 eV at most). A search can still miss a lower form or route. ", "about": "As this defect travels it carries 1 Al atom with it and 2 Ir atoms the other way. A migration barrier is the highest saddle of the lowest route found on which the defect advances without end, over the lowest form that has the same atoms, which needn't lie on that route. How much it carries depends on its number too, so the activation energy adds its formation energy, with atoms taken from or given to the bulk. That is an effective energy at 300 °C, with the chemical potentials that the bulk's single defects set at the exact composition. Rates are from classical harmonic transition-state theory, with the forms in equilibrium with each other, and are poor for barriers under about 0.15 eV. All methods use r²SCAN's vibrations of all the free atoms, in which any mode under 1.0 THz counts as that, but for a saddle's unstable one. Diffusion is that of a walk on the listed hops. A hop with no prefactor of its own takes that of r²SCAN's limiting one, and a form with no vibrations of its own takes the entropy of r²SCAN's lowest. The walk's count of parallel paths can be threefold off. The temperatures stand for a working chip, an accelerated test and the hottest step in making its wiring, at zero pressure. The current's force isn't calculated here. Lengths are in Å, volumes in Å³, charges in e and moments in μB. Directions have three indices. Bader charges are rough, and are left out where the program found their basins unstable. In r²SCAN the Al antisite with a vacancy rests at 0 K as Al vacancy and 2 × Al on Ir's site, which is 0.43 eV lower, and its barrier counts from there.", "search": {"about": "The potential tried hops of near atoms of either element into an empty site, and of two in a chain where one alone fell back. The defect had to stay within about 5 Å across, with at most three further misplaced atoms or empty sites. It sought no saddle over 7 eV. r²SCAN screened the likely hops by single points, and refined the lowest routes by climbing-image elastic bands.", "on the potential": {"forms": 95, "elastic bands": 882}, "in r²SCAN": {"single points": 66, "relaxations": 32, "elastic bands": 47}}, "binding energy of form 1 against its parts far apart (Al vacancy and 2 × Al on Ir's site), in eV, positive if bound": {"r²SCAN": 1.08, "PBEsol": 1.64, "RPBE": 1.55}, "supercell": [[12.8153, -7.3989, 0.0], [0.0, 14.7978, 0.0], [0.0, 0.0, 15.4911]], "perfect crystal, in r²SCAN": {"Al": {"mean Bader charge": 1.98, "mean Bader volume": 6.33}, "Ir": {"mean Bader charge": -5.96, "mean Bader volume": 42.2}}, "forms, with energies over each method's lowest": [{"form": 1, "energy, eV": {"r²SCAN": 0.0, "PBEsol": 0.0, "RPBE": 0.0}, "in r²SCAN": {"parts": [{"part": "Al vacancy", "site's multiplicity and symmetry": "4, 3m.", "neighbours": {"Al": "1 at 2.12, 1 at 2.19, 1 at 2.33, 1 at 2.39, 1 at 2.42, 1 at 2.51, 1 at 2.65", "Ir": "1 at 2.65, 1 at 2.90, 1 at 2.95, 1 at 2.98"}, "neighbours in the perfect cell": {"Ir": "1 at 2.55, 3 at 2.80", "Al": "1 at 2.64, 3 at 2.76, 3 at 2.80"}}, {"part": "Al on Ir's site", "neighbours": {"Al": "2 at 2.56, 2 at 2.59, 1 at 2.71, 1 at 2.73, 1 at 2.75, 1 at 2.79, 1 at 2.84, 1 at 2.94"}}, {"part": "Al on Ir's site", "neighbours": {"Al": "1 at 2.51, 1 at 2.54, 1 at 2.56, 1 at 2.59, 1 at 2.63, 1 at 2.70, 1 at 2.87, 1 at 2.90, 1 at 2.93, 1 at 3.11"}}], "the parts' distances from each other, from an antisite's lattice site": [5.11, 4.98, 4.59], "other atoms far off any site, with that distance": [["Al", 0.93], ["Al", 0.91], ["Al", 0.9], ["Al", 0.82], ["Al", 0.81], ["Al", 0.81], ["Al", 0.81], ["Al", 0.74], ["Al", 0.69], ["Al", 0.64]], "structure": {"elements, in order": "Al145Ir46", "positions": [[-0.143, 0.0357, 1.9996], [0.0711, -0.1044, 5.7252], [-0.2067, 4.8056, 5.8928], [2.2135, 1.2222, 0.6057], [4.3105, 2.3865, 4.4981], [0.0098, 2.3679, 7.0928], [-0.0167, 0.0057, 9.6307], [0.0011, -0.0321, 13.5037], [-0.024, 2.4744, 12.1971], [2.1697, 1.1936, 8.3442], [2.115, 1.2405, 10.9796], [-0.0163, 2.3888, 14.797], [6.4313, -3.7077, 1.1979], [6.4594, -3.7074, 5.585], [6.3858, -1.0812, 4.5686], [8.7816, -2.4884, 0.752], [7.9149, -2.9475, 3.4377], [6.4445, -1.2958, 7.1729], [6.4168, -3.6972, 9.685], [6.4148, -3.6985, 13.729], [6.3884, -1.2455, 12.3098], [8.5651, -2.5689, 8.3611], [8.5137, -2.443, 11.0073], [6.4601, -1.4029, 14.9586], [4.2498, -0.0781, 2.1308], [4.2815, 0.0836, 5.924], [2.1073, 1.199, 3.2861], [6.3965, 1.0802, 0.6202], [6.4755, 1.2601, 3.2443], [4.199, 2.5981, 7.1043], [4.267, -0.0097, 9.7447], [4.2866, 0.0168, 13.6322], [4.2646, 2.461, 12.2273], [6.3524, 1.2387, 8.3448], [6.4313, 1.2177, 11.0005], [4.3274, 2.4981, 14.8789], [2.1741, 3.736, 2.2247], [2.0706, 3.7199, 5.2765], [2.84, 6.5413, 4.3673], [4.2181, 4.9943, 0.6205], [4.4563, 4.7441, 3.2144], [2.0253, 6.0403, 7.0243], [2.1534, 3.6877, 9.6029], [2.1357, 3.6946, 13.5616], [2.1776, 6.1759, 12.2173], [4.3419, 5.0591, 8.2806], [4.267, 4.9531, 10.9319], [2.0993, 6.174, 14.8448], [0.0646, 7.5267, 1.7856], [-0.0218, 7.3361, 5.6068], [-0.0049, 9.9141, 4.5132], [2.3057, 8.6406, 0.5778], [2.0182, 8.7504, 3.1716], [0.103, 9.8059, 7.1253], [0.0044, 7.4321, 9.6421], [-0.0055, 7.3856, 13.5], [0.017, 9.8706, 12.2311], [2.2626, 8.576, 8.2959], [2.1847, 8.6267, 10.944], [0.0294, 9.847, 14.8895], [10.6042, -3.5324, 2.5505], [10.3215, -3.8916, 5.2473], [10.4427, -1.3003, 4.3912], [-0.0149, 4.9549, 0.6539], [0.1732, 5.2447, 3.3662], [10.5986, -1.1892, 7.1274], [10.6755, -3.6976, 9.7267], [10.6671, -3.7245, 13.6151], [10.6481, -1.2576, 12.2447], [-0.0531, 4.9372, 8.4434], [0.0281, 4.962, 11.0309], [10.7151, -1.1946, 14.8524], [8.5882, -0.1237, 2.0657], [8.5256, 0.1115, 5.8285], [8.6289, 2.5299, 4.4914], [10.6301, 1.2623, 0.6153], [10.7346, 1.2044, 3.2501], [8.5024, 2.5177, 7.1287], [8.5426, -0.0134, 9.6377], [8.5291, 0.0114, 13.5967], [8.5667, 2.4535, 12.2514], [10.6787, 1.2849, 8.3536], [10.6844, 1.2103, 10.9937], [8.4917, 2.5021, 14.8958], [6.4519, 3.5754, 1.7925], [6.4292, 3.8285, 5.6901], [5.7988, 6.6804, 4.3344], [8.557, 5.009, 0.6822], [8.33, 5.0424, 3.382], [6.6787, 6.2168, 7.0003], [6.3999, 3.6778, 9.6558], [6.4094, 3.7156, 13.4946], [6.3847, 6.1861, 12.2245], [8.5836, 4.9194, 8.4038], [8.5106, 4.9305, 11.0128], [6.4075, 6.1173, 14.849], [4.3137, 7.3887, 2.2264], [4.2714, 7.3624, 6.632], [4.2815, 8.9725, 4.4115], [6.3863, 8.4491, 0.7719], [6.7162, 9.4745, 3.4858], [4.3924, 10.024, 7.043], [4.2848, 7.3984, 9.4417], [4.2626, 7.4062, 13.5941], [4.2916, 9.8654, 12.2754], [6.4219, 8.6499, 8.3676], [6.3656, 8.6127, 10.9798], [4.4083, 9.948, 14.9178], [2.1759, 11.2147, 2.0043], [2.2868, 11.0474, 5.6934], [2.3704, -1.3265, 4.4082], [4.1841, -2.3714, 0.7471], [4.9528, -3.0333, 3.4605], [2.1418, -1.2853, 7.0885], [2.1236, 11.0992, 9.6503], [2.1451, 11.0772, 13.5694], [2.1738, -1.2347, 12.2344], [4.2711, -2.4276, 8.4088], [4.284, -2.496, 11.0253], [2.1034, -1.2435, 14.8537], [10.6251, 3.7138, 2.017], [10.7773, 3.6939, 5.9133], [10.6557, 6.11, 4.472], [-0.0357, 12.342, 0.6298], [0.0264, 12.3817, 3.2618], [10.5931, 6.2503, 7.1088], [10.6757, 3.7034, 9.7362], [10.6872, 3.6805, 13.582], [10.6666, 6.1327, 12.2363], [-0.0365, 12.3179, 8.3311], [0.0206, 12.3469, 10.9843], [10.671, 6.1618, 14.8632], [8.3793, 7.4134, 2.2905], [8.4891, 7.4704, 5.2567], [12.6627, -5.029, 4.4296], [10.5237, -6.2079, 0.6494], [10.319, -6.1625, 3.4052], [8.516, -5.0204, 6.8772], [8.5445, 7.4036, 9.6564], [8.5486, 7.3932, 13.5724], [8.5094, -4.925, 12.2431], [10.6308, -6.1126, 8.3548], [10.6555, -6.196, 10.9885], [8.4448, -4.9137, 14.8812], [-0.059, 2.5371, 1.8449], [-0.0024, 2.4724, 9.666], [2.1195, 1.2373, 13.5304], [6.399, -1.2364, 1.9807], [8.5291, -2.3019, 5.8862], [6.4015, -1.229, 9.7382], [8.5978, -2.4365, 13.5552], [4.2778, 2.399, 1.9273], [6.409, 1.3515, 5.805], [4.2669, 2.4406, 9.6788], [6.413, 1.2703, 13.5534], [2.112, 6.1991, 1.8708], [4.2102, 4.8868, 5.7698], [2.0692, 6.125, 9.6843], [4.2588, 4.9279, 13.5226], [0.0139, 9.9702, 1.9482], [2.081, 8.5919, 5.782], [-0.018, 9.8824, 9.6838], [2.1155, 8.6099, 13.5164], [10.8335, -1.131, 1.8818], [2.1219, 1.2561, 5.8167], [10.6894, -1.2302, 9.7059], [-0.0044, 4.9088, 13.5666], [8.5723, 2.3468, 1.9369], [10.7123, 1.2445, 5.8128], [8.5485, 2.4537, 9.695], [10.6836, 1.223, 13.5442], [6.3783, 5.9832, 1.8688], [8.6714, 4.8769, 5.8785], [6.4631, 6.1232, 9.6821], [8.558, 4.9215, 13.5621], [4.2459, 9.8803, 1.9201], [6.3475, 8.5962, 5.8993], [4.2728, 9.9226, 9.7075], [6.4066, 8.5754, 13.5417], [1.9959, -1.1078, 1.8843], [4.318, -2.3347, 5.8908], [2.1186, -1.221, 9.6798], [4.2226, -2.4298, 13.5669], [10.6215, 6.1473, 1.8976], [0.1258, 12.2505, 5.7998], [10.678, 6.1624, 9.6944], [0.0017, 12.313, 13.5436], [8.616, -4.9073, 1.8428], [10.7851, -6.2663, 5.868], [8.5554, -4.928, 9.6719], [10.6976, -6.1916, 13.532]]}}}, {"form": 2, "energy, eV": {"r²SCAN": 0.43, "PBEsol": 0.28, "RPBE": 0.47}, "in r²SCAN": {"parts": ["Ir vacancy", "Al on Ir's site"], "the parts' distances from each other, from an antisite's lattice site": [4.59], "other atoms far off any site, with that distance": [["Al", 0.89], ["Al", 0.84], ["Al", 0.82], ["Al", 0.79], ["Al", 0.78]]}}, {"form": 3, "energy, eV": {"r²SCAN": 0.59, "PBEsol": 0.67, "RPBE": 0.74}, "in r²SCAN": {"parts": [{"part": "Al vacancy", "site's multiplicity and symmetry": "4, 3m."}, "Al on Ir's site", "Al on Ir's site"], "the parts' distances from each other, from an antisite's lattice site": [2.55, 2.8, 4.59], "other atoms far off any site, with that distance": [["Al", 0.96], ["Al", 0.85], ["Al", 0.74], ["Al", 0.72], ["Al", 0.64], ["Al", 0.6]]}}, {"form": 4, "energy, eV": {"r²SCAN": 0.71, "PBEsol": 0.52, "RPBE": 0.71}, "in r²SCAN": {"parts": ["Ir vacancy", "Al on Ir's site"], "the parts' distances from each other, from an antisite's lattice site": [4.59], "other atoms far off any site, with that distance": [["Al", 1.01], ["Al", 0.91], ["Al", 0.75], ["Al", 0.69]]}}, {"form": 5, "energy, eV": {"r²SCAN": 0.72, "PBEsol": 0.53, "RPBE": 0.8}, "in r²SCAN": {"parts": ["Ir vacancy", "Al on Ir's site"], "the parts' distances from each other, from an antisite's lattice site": [4.27], "other atoms far off any site, with that distance": [["Al", 0.61]]}}, {"form": 6, "energy, eV": {"r²SCAN": 0.78, "PBEsol": 0.88, "RPBE": 1.04}, "in r²SCAN": {"parts": [{"part": "Al vacancy", "site's multiplicity and symmetry": "4, 3m."}, "Al on Ir's site", "Al on Ir's site"], "the parts' distances from each other, from an antisite's lattice site": [2.8, 2.55, 4.59], "other atoms far off any site, with that distance": [["Al", 0.65], ["Al", 0.63], ["Al", 0.63]]}}, {"form": 7, "energy, eV": {"r²SCAN": 0.79, "PBEsol": 0.63, "RPBE": 0.89}, "in r²SCAN": {"parts": ["Ir vacancy", "Al on Ir's site"], "the parts' distances from each other, from an antisite's lattice site": [4.27], "other atoms far off any site, with that distance": [["Al", 0.61]]}}, {"form": 8, "energy, eV": {"r²SCAN": 0.82, "PBEsol": 0.48, "RPBE": 0.79}, "in r²SCAN": {"parts": ["Ir vacancy", "Al on Ir's site"], "the parts' distances from each other, from an antisite's lattice site": [4.27]}}, {"form": 9, "energy, eV": {"r²SCAN": 0.84, "PBEsol": 0.65, "RPBE": 0.91}, "in r²SCAN": {"parts": ["Ir vacancy", "Al on Ir's site"], "the parts' distances from each other, from an antisite's lattice site": [4.59], "other atoms far off any site, with that distance": [["Al", 0.61]]}}, {"form": 10, "energy, eV": {"r²SCAN": 0.88, "PBEsol": 0.67, "RPBE": 0.94}, "in r²SCAN": {"parts": ["Ir vacancy", "Al on Ir's site"], "the parts' distances from each other, from an antisite's lattice site": [4.59], "other atoms far off any site, with that distance": [["Al", 0.63]]}}, {"form": 11, "energy, eV": {"r²SCAN": 0.9, "PBEsol": 0.57, "RPBE": 0.86}, "in r²SCAN": {"parts": ["Ir vacancy", "Al on Ir's site"], "the parts' distances from each other, from an antisite's lattice site": [4.59], "other atoms far off any site, with that distance": [["Al", 0.63]]}}, {"form": 12, "energy, eV": {"r²SCAN": 0.9, "PBEsol": 0.74, "RPBE": 1.0}, "in r²SCAN": {"parts": ["Ir vacancy", "Al on Ir's site"], "the parts' distances from each other, from an antisite's lattice site": [4.59], "other atoms far off any site, with that distance": [["Al", 0.66]]}}, {"form": 13, "energy, eV": {"r²SCAN": 1.52, "PBEsol": 1.2, "RPBE": 1.37}, "in r²SCAN": {"parts": ["Ir vacancy", "Al on Ir's site", "Al on Ir's site", {"part": "Ir on Al's site", "site's multiplicity and symmetry": "4, 3m."}], "the parts' distances from each other, from an antisite's lattice site": [4.27, 4.59, 2.8, 4.59, 2.8, 2.55], "other atoms far off any site, with that distance": [["Al", 0.88], ["Al", 0.83], ["Al", 0.81], ["Al", 0.8], ["Al", 0.73]]}}, {"form": 14, "energy, eV": {"r²SCAN": 1.56, "PBEsol": 1.31, "RPBE": 1.45}, "in r²SCAN": {"parts": ["Ir vacancy", "Al on Ir's site", "Al on Ir's site", {"part": "Ir on Al's site", "site's multiplicity and symmetry": "4, 3m."}], "the parts' distances from each other, from an antisite's lattice site": [4.27, 4.59, 2.8, 4.59, 2.8, 2.55], "other atoms far off any site, with that distance": [["Al", 0.82], ["Al", 0.8], ["Al", 0.8], ["Al", 0.8], ["Al", 0.75], ["Al", 0.61]]}}, {"form": 15, "energy, eV": {"r²SCAN": 1.57, "PBEsol": 1.31, "RPBE": 1.54}, "in r²SCAN": {"parts": ["Ir vacancy", "Al on Ir's site", "Al on Ir's site", {"part": "Ir on Al's site", "site's multiplicity and symmetry": "4, 3m."}], "the parts' distances from each other, from an antisite's lattice site": [4.59, 4.27, 2.8, 4.59, 2.55, 2.8], "other atoms far off any site, with that distance": [["Al", 0.75], ["Al", 0.63]]}}, {"form": 16, "energy, eV": {"r²SCAN": 1.63, "PBEsol": 1.31, "RPBE": 1.46}, "in r²SCAN": {"parts": ["Ir vacancy", "Al on Ir's site", "Al on Ir's site", {"part": "Ir on Al's site", "site's multiplicity and symmetry": "4, 3m."}], "the parts' distances from each other, from an antisite's lattice site": [4.59, 4.27, 2.8, 4.59, 2.55, 2.8], "other atoms far off any site, with that distance": [["Al", 0.92], ["Al", 0.85], ["Al", 0.79], ["Al", 0.74]]}}, {"form": 17, "energy, eV": {"r²SCAN": 1.64, "PBEsol": 1.24, "RPBE": 1.5}, "in r²SCAN": {"parts": ["Ir vacancy", "Al on Ir's site", "Al on Ir's site", {"part": "Ir on Al's site", "site's multiplicity and symmetry": "4, 3m."}], "the parts' distances from each other, from an antisite's lattice site": [4.59, 4.27, 2.8, 4.59, 2.55, 2.8], "other atoms far off any site, with that distance": [["Al", 0.76]]}}, {"form": 18, "energy, eV": {"r²SCAN": 2.06, "PBEsol": 1.7, "RPBE": 1.83}, "in r²SCAN": {"parts": ["Ir vacancy", "Al on Ir's site", "Al on Ir's site", {"part": "Ir on Al's site", "site's multiplicity and symmetry": "4, 3m."}], "the parts' distances from each other, from an antisite's lattice site": [4.59, 4.59, 2.55, 4.27, 2.8, 2.8], "other atoms far off any site, with that distance": [["Al", 0.93], ["Al", 0.85], ["Al", 0.83], ["Al", 0.82], ["Al", 0.71]]}}, {"form": 19, "energy, eV": {"r²SCAN": 2.09, "PBEsol": 1.66, "RPBE": 1.73}, "in r²SCAN": {"parts": ["Ir vacancy", "Al on Ir's site", "Al on Ir's site", {"part": "Ir on Al's site", "site's multiplicity and symmetry": "4, 3m."}], "the parts' distances from each other, from an antisite's lattice site": [4.59, 4.59, 2.55, 4.27, 2.8, 2.8], "other atoms far off any site, with that distance": [["Al", 0.88], ["Al", 0.88], ["Al", 0.85], ["Al", 0.85], ["Al", 0.85], ["Al", 0.84], ["Al", 0.84], ["Al", 0.8], ["Al", 0.73], ["Al", 0.73], ["Al", 0.69], ["Al", 0.69]]}}, {"form": 20, "energy, eV": {"r²SCAN": 2.11, "PBEsol": 1.59, "RPBE": 1.79}, "in r²SCAN": {"parts": ["Ir vacancy", "Ir vacancy", {"part": "Al interstitial", "neighbours": {"Al": "1 at 2.49, 1 at 2.59, 1 at 2.63, 4 at 2.68 to 2.70, 1 at 2.87", "Ir": "1 at 2.72, 1 at 2.84"}}], "dumbbell": "Al and Al share Al's site, 2.49 Å apart along about ⟨001⟩.", "the parts' distances from each other": [4.59, 3.36, 2.67], "other atoms far off any site, with that distance": [["Al", 1.14], ["Al", 0.67], ["Al", 0.61]]}}, {"form": 21, "energy, eV": {"r²SCAN": 2.24, "PBEsol": 2.09, "RPBE": 2.19}, "in r²SCAN": {"parts": [{"part": "Al vacancy", "site's multiplicity and symmetry": "4, 3m."}, "Al on Ir's site", "Al on Ir's site", "Al on Ir's site", {"part": "Ir on Al's site", "site's multiplicity and symmetry": "4, 3m."}], "the parts' distances from each other, from an antisite's lattice site": [6.88, 2.55, 6.88, 5.11, 4.59, 4.27, 2.8, 4.59, 2.55, 2.8], "other atoms far off any site, with that distance": [["Al", 0.64]]}}, {"form": 22, "energy, eV": {"r²SCAN": 2.58, "PBEsol": 2.07, "RPBE": 2.26}, "in r²SCAN": {"parts": ["Ir vacancy", "Ir vacancy", "Al on Ir's site", {"part": "Ir interstitial", "neighbours": {"Al": "1 at 2.51, 1 at 2.55, 1 at 2.57, 2 at 2.59, 2 at 2.63, 1 at 2.65, 1 at 3.06", "Ir": "1 at 3.09, 2 at 3.11"}}], "the parts' distances from each other, from an antisite's lattice site": [4.27, 4.27, 3.22, 4.27, 3.22, 3.24], "other atoms far off any site, with that distance": [["Al", 0.78]]}}, {"form": 23, "energy, eV": {"r²SCAN": 2.77, "PBEsol": 2.18, "RPBE": 2.43}, "in r²SCAN": {"parts": ["Ir vacancy", "Ir vacancy", "Al on Ir's site", {"part": "Ir on Al's site", "site's multiplicity and symmetry": "4, 3m."}, {"part": "Al interstitial", "neighbours": {"Al": "1 at 2.51, 1 at 2.63, 4 at 2.69 to 2.71, 1 at 2.83, 1 at 2.87", "Ir": "1 at 2.55, 1 at 2.66, 1 at 2.69"}}], "dumbbell": "Al and Al share Al's site, 2.51 Å apart along about ⟨001⟩.", "the parts' distances from each other, from an antisite's lattice site": [4.59, 4.59, 2.55, 3.54, 4.27, 2.8, 5.03, 2.8, 2.81, 2.4], "other atoms far off any site, with that distance": [["Al", 1.25], ["Al", 0.66]]}}, {"form": 24, "energy, eV": {"r²SCAN": 3.38, "PBEsol": 2.91, "RPBE": 2.86}, "in r²SCAN": {"parts": ["Ir vacancy", "Ir vacancy", "Al on Ir's site", {"part": "Ir interstitial", "neighbours": {"Al": "1 at 2.34, 1 at 2.43, 1 at 2.44, 1 at 2.56, 1 at 2.58, 1 at 2.62, 1 at 2.67, 1 at 2.71, 1 at 2.83", "Ir": "1 at 2.90"}}], "dumbbell": "Ir and Al share Al's site, 2.34 Å apart.", "the parts' distances from each other, from an antisite's lattice site": [4.59, 4.59, 3.07, 4.27, 2.14, 4.03], "other atoms far off any site, with that distance": [["Al", 1.14], ["Al", 1.05], ["Al", 0.9], ["Al", 0.87], ["Al", 0.81], ["Al", 0.64]]}}], "hops, with energies likewise": [{"hop": 1, "from form": 6, "to form": 3, "moves": ["Al goes 1.25 Å along about ⟨001⟩, from Al's site to off the sites", "Al goes 0.91 Å along about ⟨1-10⟩, from Al's site to off the sites"], "saddle, eV": {"r²SCAN": 0.91, "PBEsol": 0.92, "RPBE": 1.05}}, {"hop": 2, "from form": 12, "to form": 10, "moves": ["Al goes 1.21 Å along about ⟨001⟩"], "saddle, eV": {"r²SCAN": 1.05, "PBEsol": 0.76, "RPBE": 1.05}}, {"hop": 3, "from form": 4, "to form": 10, "moves": ["Al goes 1.0 Å along about ⟨1-10⟩, from off the sites to Al's site", "Al goes 0.95 Å along about ⟨001⟩", "Al goes 0.87 Å along about ⟨001⟩, from off the sites to Al's site", "Al goes 0.76 Å along about ⟨210⟩", "Al goes 0.71 Å along about ⟨120⟩"], "saddle, eV": {"r²SCAN": 1.05, "PBEsol": 0.77, "RPBE": 1.03}}, {"hop": 4, "from form": 5, "to form": 5, "moves": ["Al goes 1.74 Å along about ⟨120⟩, from Ir's site to Al's site", "Al goes 1.74 Å along about ⟨1-10⟩, from Al's site to Ir's site"], "saddle, eV": {"r²SCAN": 1.08, "PBEsol": 0.79, "RPBE": 1.05}}, {"hop": 5, "from form": 8, "to form": 8, "moves": ["Al goes 1.76 Å along about ⟨1-10⟩, from Al's site to Ir's site", "Al goes 1.76 Å along about ⟨210⟩, from Ir's site to Al's site"], "saddle, eV": {"r²SCAN": 1.23, "PBEsol": 0.93, "RPBE": 1.21}}, {"hop": 6, "from form": 8, "to form": 7, "moves": ["Al goes 1.77 Å along about ⟨210⟩, from Ir's site to Al's site", "Al goes 1.76 Å along about ⟨1-10⟩, from Al's site to Ir's site"], "saddle, eV": {"r²SCAN": 1.19, "PBEsol": 1.06, "RPBE": 1.31}, "note": "To within 0.15 Å, its saddle is also that of this hop in another orientation, and they share its rate in the diffusion."}, {"hop": 7, "from form": 6, "to form": 11, "moves": ["Al goes 1.96 Å along about ⟨001⟩, from Ir's site to Al's site"], "saddle, eV": {"r²SCAN": 1.26, "PBEsol": 1.02, "RPBE": 1.23}}, {"hop": 8, "from form": 11, "to form": 6, "moves": ["Al goes 3.04 Å, from Al's site to Ir's site", "Al swings aside and back", "Al swings aside and back"], "saddle, eV": {"r²SCAN": 1.57, "PBEsol": 1.46, "RPBE": 1.54}}, {"hop": 9, "from form": 17, "to form": 15, "moves": ["Al goes 0.46 Å along about ⟨001⟩", "Al goes 0.4 Å", "Al goes 0.39 Å along about ⟨001⟩"], "saddle, eV": {"r²SCAN": 1.63, "PBEsol": 1.29, "RPBE": 1.53}}, {"hop": 10, "from form": 13, "to form": 15, "moves": ["Al goes 0.68 Å", "Al goes 0.56 Å, from off the sites to Al's site"], "saddle, eV": {"r²SCAN": 1.69, "PBEsol": 1.29, "RPBE": 1.51}}, {"hop": 11, "from form": 17, "to form": 16, "moves": ["Al goes 0.99 Å along about ⟨1-10⟩, from Al's site to off the sites", "Al goes 0.91 Å along about ⟨001⟩, from Al's site to off the sites", "Al goes 0.88 Å along about ⟨001⟩", "Al goes 0.81 Å along about ⟨210⟩", "Al goes 0.75 Å along about ⟨120⟩"], "saddle, eV": {"r²SCAN": 1.77, "PBEsol": 1.41, "RPBE": 1.61}}, {"hop": 12, "from form": 13, "to form": 14, "moves": ["Al goes 1.79 Å along about ⟨210⟩, from Ir's site to Al's site", "Al goes 1.74 Å along about ⟨1-10⟩, from Al's site to Ir's site"], "saddle, eV": {"r²SCAN": 1.77, "PBEsol": 1.43, "RPBE": 1.6}}, {"hop": 13, "from form": 12, "to form": 9, "moves": ["Al goes 2.99 Å along about ⟨2-21⟩, from Ir's site to Al's site", "Al goes 2.18 Å along about ⟨001⟩, from Al's site to Ir's site"], "saddle, eV": {"r²SCAN": 1.82, "PBEsol": 1.66, "RPBE": 1.76}}, {"hop": 14, "from form": 11, "to form": 3, "moves": ["Al goes 2.99 Å, from Al's site to Ir's site", "Al goes 1.13 Å along about ⟨001⟩, from Al's site to off the sites", "Al goes 1.11 Å, from Al's site to off the sites"], "saddle, eV": {"r²SCAN": 1.91, "PBEsol": 1.78, "RPBE": 1.89}}, {"hop": 15, "from form": 9, "to form": 20, "moves": ["Al goes 2.23 Å along about ⟨120⟩, from Al's site to off the sites", "Al goes 2.19 Å along about ⟨112⟩, from Ir's site to Al's site", "Al goes 0.72 Å", "Al goes 1.15 Å along about ⟨10-2⟩, from Al's site to off the sites"], "saddle, eV": {"r²SCAN": 2.2, "PBEsol": 1.79, "RPBE": 1.87}}, {"hop": 16, "from form": 19, "to form": 18, "moves": ["Al goes 1.16 Å along about ⟨11-2⟩", "Al goes 0.83 Å along about ⟨2-10⟩, from off the sites to Al's site"], "saddle, eV": {"r²SCAN": 2.21, "PBEsol": 1.83, "RPBE": 1.92}}, {"hop": 17, "from form": 11, "to form": 20, "moves": ["Al goes 2.59 Å, from Al's site to off the sites", "Al goes 2.23 Å, from Ir's site to Al's site", "Al goes 1.41 Å along about ⟨001⟩, from Al's site to off the sites", "Al swings aside and back"], "saddle, eV": {"r²SCAN": 2.4, "PBEsol": 1.89, "RPBE": 2.07}, "note": "To within 0.15 Å, its saddle is also that of this hop in another orientation, and they share its rate in the diffusion."}, {"hop": 18, "from form": 21, "to form": 18, "moves": ["Al goes 1.85 Å along about ⟨001⟩, from Ir's site to Al's site", "Al swings aside and back"], "saddle, eV": {"r²SCAN": 2.7, "PBEsol": 2.33, "RPBE": 2.46}}, {"hop": 19, "from form": 8, "to form": 22, "moves": ["Ir goes 3.1 Å along about ⟨121⟩, from Ir's site to off the sites", "Al goes 0.64 Å along about ⟨021⟩"], "saddle, eV": {"r²SCAN": 3.1, "PBEsol": 2.58, "RPBE": 2.71}, "r²SCAN Vineyard prefactor from form 1, THz": 3400000.0, "note": "To within 0.15 Å, its saddle is also that of hops 20 and 21, and they share its rate in the diffusion."}, {"hop": 20, "from form": 5, "to form": 22, "moves": ["Ir goes 3.06 Å along about ⟨21-1⟩, from Ir's site to off the sites", "Al goes 2.23 Å, from Ir's site to Al's site", "Al goes 1.64 Å along about ⟨1-10⟩, from Al's site to Ir's site"], "saddle, eV": {"r²SCAN": 3.1, "PBEsol": 2.58, "RPBE": 2.71}, "note": "To within 0.15 Å, its saddle is also that of hops 19 and 21, and they share its rate in the diffusion."}, {"hop": 21, "from form": 5, "to form": 22, "moves": ["Ir goes 3.06 Å along about ⟨21-1⟩, from Ir's site to off the sites", "Al goes 0.66 Å along about ⟨20-1⟩"], "saddle, eV": {"r²SCAN": 3.1, "PBEsol": 2.58, "RPBE": 2.71}, "note": "To within 0.15 Å, its saddle is also that of hops 19 and 20, and they share its rate in the diffusion."}, {"hop": 22, "from form": 8, "to form": 23, "moves": ["Al goes 2.37 Å along about ⟨210⟩, from Al's site to off the sites", "Ir goes 2.09 Å along about ⟨001⟩, from Ir's site to Al's site", "Al swings aside and back", "Al goes 1.25 Å along about ⟨001⟩, from Al's site to off the sites"], "saddle, eV": {"r²SCAN": 3.38, "PBEsol": 2.81, "RPBE": 2.84}}, {"hop": 23, "from form": 8, "to form": 21, "moves": ["Al goes 2.9 Å, from Al's site to Ir's site", "Ir goes 2.5 Å, from Ir's site to Al's site", "Al goes 2.36 Å along about ⟨001⟩, from Al's site to Ir's site", "Al swings aside and back"], "saddle, eV": {"r²SCAN": 3.49, "PBEsol": 2.93, "RPBE": 2.96}, "r²SCAN Vineyard prefactor from form 1, THz": 340000.0}, {"hop": 24, "from form": 11, "to form": 24, "moves": ["Ir goes 2.17 Å, from Ir's site to off the sites", "Al goes 0.9 Å, from Al's site to off the sites", "Al goes 0.86 Å along about ⟨1-10⟩", "Al goes 1.06 Å, from Al's site to off the sites", "Al swings aside and back"], "saddle, eV": {"r²SCAN": 3.39, "PBEsol": 2.89, "RPBE": 2.83}}, {"hop": 25, "from form": 19, "to form": 14, "moves": ["Al goes 4.38 Å along about ⟨21-2⟩, from Ir's site to Ir's site", "Al goes 2.48 Å, from Al's site to Ir's site", "Al goes 1.84 Å along about ⟨210⟩, from Ir's site to Al's site", "Al goes 1.3 Å along about ⟨1-22⟩", "Al swings aside and back"], "saddle, eV": {"r²SCAN": 3.43, "PBEsol": 2.66, "RPBE": 2.74}}, {"hop": 26, "from form": 4, "to form": 16, "moves": ["Ir goes 2.92 Å, from Ir's site to Al's site", "Al goes 2.19 Å along about ⟨001⟩, from Al's site to Ir's site", "Al swings aside and back"], "saddle, eV": {"r²SCAN": 3.67, "PBEsol": 2.99, "RPBE": 2.9}, "r²SCAN Vineyard prefactor from form 1, THz": 6200.0}], "directions": {"in the basal plane": {"the hops in one period of r²SCAN's route, each in some orientation and sense": [26, 11, 9, 10, 12, 25, 16, 18, 23, 19, 20, 21, 19, 23, 18, 16, 25, 12, 10, 9, 11, 26, 3, 2, 13, 15, 17, 17, 15, 13, 2, 3], "limiting hop": {"r²SCAN": 26, "PBEsol": 26, "RPBE": 23}, "migration barrier, eV": {"r²SCAN": 3.67, "PBEsol": 2.99, "RPBE": 2.96, "spread": "0.71 eV, or 22% of their mean size"}, "form 1 isn't on this route, whose barrier from its own lowest form is, in eV": {"r²SCAN": 2.96, "PBEsol": 2.5, "RPBE": 2.25}, "each method's limiting saddle over the plain Al antisite with a vacancy, eV": {"r²SCAN": 3.24, "PBEsol": 2.7, "RPBE": 2.49}, "r²SCAN migration volume": -0.3, "rates": {"r²SCAN unstable mode, i THz": 2.2, "r²SCAN Vineyard prefactor from form 1, in the fixed cell, THz": 6200.0, "doubt": "This prefactor is over a hundred times our hops' median. Higher saddles tend to have larger ones, as they soften more of the vibrations. We haven't tested whether the harmonic approximation holds there, so these rates may be far off.", "modes too soft to be harmonic, which count as 1.0 THz, with a slightly unstable one negative": [0.8], "prefactor with thermal expansion, as used, THz": 5500.0, "prefactor in a method with another limiting hop or lowest form, from r²SCAN's vibrations of those, with thermal expansion, as used, THz": {"RPBE": 75000.0}, "log10 of the passages over one such saddle each way, per second, over the number of defects in the lowest form": {"100 °C": {"r²SCAN": -33.9, "PBEsol": -24.6, "RPBE": -23.1, "spread": 10.8}, "300 °C": {"r²SCAN": -16.6, "PBEsol": -10.5, "RPBE": -9.2, "spread": 7.4}, "400 °C": {"r²SCAN": -11.8, "PBEsol": -6.6, "RPBE": -5.3, "spread": 6.5}}}, "log10 of the defect's own diffusion coefficient at 300 °C, in cm²/s": {"r²SCAN": -32.2, "PBEsol": -26.2, "RPBE": -25.5}, "doubts": ["Some of these results are doubtful; see the notes after them."], "limiting saddle, in r²SCAN": {"moving atoms": [{"element": "Ir", "off the straight line": 0.88, "neighbours": {"Al": "1 at 2.35, 2 at 2.37, 1 at 2.49, 2 at 2.60, 1 at 2.78"}}, {"element": "Al", "off the straight line": 0.17, "neighbours": {"Ir": "1 at 2.49", "Al": "1 at 2.63, 2 at 2.66, 1 at 2.68, 2 at 2.70, 1 at 2.72, 1 at 3.01"}}, {"element": "Al", "off the straight line": 0.31, "neighbours": {"Ir": "1 at 2.60, 1 at 2.75, 1 at 3.05, 1 at 3.12", "Al": "2 at 2.80, 2 at 2.85, 1 at 2.87, 1 at 2.94, 1 at 3.03, 1 at 3.10"}}], "structure": {"elements, in order": "Al145Ir46", "positions": [[-0.0021, 0.0534, 1.7608], [-0.0218, 0.0055, 5.8599], [0.0665, 2.5005, 4.4984], [2.378, 1.3689, 0.5636], [2.1923, 1.1291, 3.2162], [-0.0214, 2.4852, 7.1207], [-0.2154, -0.1428, 9.7235], [-0.3213, -0.0796, 12.8066], [0.0094, 2.5879, 12.3486], [2.0647, 1.1749, 8.365], [1.9729, 1.1179, 10.9722], [-0.0747, 1.7109, 14.9984], [6.3278, -3.5921, 1.774], [6.4383, -3.7047, 5.7421], [6.4532, -1.1691, 4.5225], [8.5494, -2.3572, 0.6279], [8.4897, -2.4761, 3.2693], [6.4042, -1.2316, 7.1283], [6.4427, -3.7378, 9.623], [6.446, -3.7551, 13.4565], [6.3203, -1.1931, 12.3466], [8.5779, -2.3969, 8.3762], [8.4693, -2.4813, 11.0153], [6.1398, -1.3986, 15.0295], [4.3561, -0.066, 1.4387], [4.27, 0.0121, 5.7531], [4.2469, 2.5008, 4.4745], [6.6213, 1.1909, 0.5695], [6.3315, 1.2734, 3.2015], [4.2657, 2.4239, 7.1322], [4.2202, -0.0306, 9.637], [4.1263, -0.0429, 14.0645], [4.1364, 2.3328, 12.3072], [6.4424, 1.2567, 8.3693], [6.22, 1.1352, 10.9891], [4.5709, 2.57, 14.8883], [2.146, 3.6398, 2.0711], [2.1425, 3.7061, 5.8592], [2.1806, 6.1114, 4.5027], [4.0976, 4.929, 0.6214], [4.3809, 4.9608, 3.2365], [2.1641, 6.1828, 7.1186], [2.1111, 3.6279, 9.7028], [2.0757, 3.6322, 13.7837], [2.1159, 6.0456, 12.2821], [4.2909, 4.8841, 8.3746], [1.9846, 6.3607, 14.9476], [0.0549, 7.3637, 1.7292], [0.0219, 7.4262, 5.7236], [0.0816, 9.989, 4.4115], [2.1343, 9.3435, 0.5272], [2.1087, 8.4785, 3.1663], [0.0903, 9.84, 7.023], [0.0134, 7.3852, 9.6226], [-0.064, 7.3896, 13.393], [0.1504, 9.8274, 12.1289], [2.1871, 8.6315, 8.32], [2.1873, 8.5085, 10.9455], [-0.2098, 9.7064, 14.7715], [10.6487, -3.64, 2.0164], [10.6914, -3.6297, 5.7944], [10.6577, -1.1834, 4.4745], [0.0474, 4.7068, 0.5525], [-0.0024, 4.9912, 3.2306], [10.7234, -1.1692, 7.1204], [10.6676, -3.6751, 9.6925], [10.724, -3.6828, 13.6655], [10.5623, -1.2336, 12.2372], [0.0161, 4.9187, 8.3608], [-0.0403, 4.9659, 10.9838], [10.7628, -1.2398, 14.8845], [8.6219, 0.0874, 2.0723], [8.5546, 0.0464, 5.8443], [8.5756, 2.499, 4.4437], [10.6001, 1.2158, 0.6333], [10.7877, 1.3201, 3.2411], [8.5432, 2.5086, 7.0974], [8.5418, 0.0377, 9.7515], [8.4225, -0.0866, 13.7848], [8.3568, 2.092, 12.1675], [10.7074, 1.3318, 8.3463], [10.7326, 1.2415, 10.9495], [8.6717, 2.6781, 14.7937], [6.5092, 3.7812, 1.7129], [6.4005, 3.698, 5.7708], [6.5325, 6.2177, 4.4791], [8.7862, 5.2595, 0.357], [8.6019, 4.935, 3.1786], [6.411, 6.1186, 7.1147], [6.4257, 3.6811, 9.8268], [6.5817, 3.8054, 13.3946], [8.4658, 4.8674, 8.4522], [8.3464, 4.7882, 11.5381], [6.2377, 6.108, 14.9107], [4.2014, 7.407, 1.8062], [4.3402, 7.3977, 5.7434], [4.1739, 9.9659, 4.4011], [6.4218, 8.6132, 0.6451], [6.3167, 8.7376, 3.2639], [4.3273, 9.8388, 7.0579], [4.3182, 7.3427, 9.6711], [4.1533, 7.3699, 13.5832], [6.4989, 8.5655, 8.3718], [6.4692, 8.6077, 10.9745], [4.4274, 9.8463, 14.8139], [2.1621, 11.1047, 2.7481], [2.1754, 11.0882, 5.5883], [2.1269, -1.2896, 4.4689], [3.5101, -2.7259, 0.4443], [4.3895, -2.254, 3.1202], [2.1746, -1.2787, 7.0785], [2.2158, 11.0466, 9.6632], [2.1338, 11.1153, 13.8257], [2.3069, -1.2733, 12.3722], [4.2941, -2.5042, 8.3303], [4.3352, -2.4969, 10.9601], [1.2465, -0.7461, 15.0105], [10.7612, 3.8524, 1.7615], [10.7001, 3.7428, 5.8831], [10.6381, 6.1805, 4.7178], [0.796, 11.8008, 0.5881], [-0.1346, 12.5449, 3.1749], [10.6748, 6.1219, 7.6944], [10.7515, 3.9055, 9.7114], [0.0998, 12.2408, 8.2938], [0.1848, 12.2667, 10.9894], [11.3649, 6.5632, 15.2951], [8.4757, 7.4979, 2.1201], [8.6281, 7.3869, 5.9947], [8.5813, -4.9792, 4.4905], [10.468, -6.0071, 0.7717], [10.8003, -6.1968, 3.3386], [8.5587, -4.857, 7.1258], [8.7969, 7.2363, 9.6946], [8.4511, 7.3515, 13.5908], [8.5815, -4.9565, 12.2682], [10.6734, -6.0964, 8.3439], [10.6965, -6.0677, 11.0739], [8.4824, -4.8753, 14.8816], [-6.6334, -1.2042, -3.2787], [-8.608, 2.4504, -3.2868], [-2.2761, -3.9421, -2.7723], [-2.137, -1.318, -4.2455], [-8.6185, -2.5692, -4.4844], [-0.2984, -2.5832, -1.842], [-0.044, 2.5305, 1.9902], [2.1362, 1.2462, 5.8182], [-0.0389, 2.4384, 9.6895], [1.949, 1.1429, 13.469], [6.557, -1.1429, 2.0144], [8.5525, -2.412, 5.8345], [6.3988, -1.2464, 9.6917], [8.5647, -2.5211, 13.5483], [4.3567, 2.533, 1.9226], [6.4048, 1.248, 5.8112], [4.289, 2.4428, 9.6935], [6.3426, 1.2356, 13.5129], [2.1337, 6.0627, 1.9755], [4.2795, 4.9236, 5.8171], [2.149, 6.106, 9.6859], [4.2175, 4.8712, 13.548], [-0.0257, 9.8248, 1.9071], [2.1918, 8.56, 5.7854], [0.0914, 9.8325, 9.5697], [2.0531, 8.6312, 13.4877], [10.7, -1.1903, 1.9394], [0.0196, 4.9682, 5.8235], [10.6718, -1.2303, 9.667], [0.0027, 4.9882, 13.5077], [8.652, 2.5432, 1.8864], [10.6905, 1.2634, 5.8038], [8.6053, 2.4996, 9.65], [10.5611, 1.1337, 13.5412], [6.3781, 6.2488, 1.943], [8.5101, 4.9052, 5.8146], [6.4611, 6.1618, 9.6677], [4.2844, 9.8551, 1.8878], [6.4944, 8.6152, 5.8281], [4.315, 9.8178, 9.638], [6.3351, 8.5425, 13.5435], [2.1496, -1.2098, 1.9793], [4.3461, -2.4356, 5.7973], [2.1148, -1.281, 9.6708], [4.3476, -2.5647, 13.4751], [10.5708, 6.3048, 2.1726], [0.031, 12.3463, 5.7676], [8.4622, -4.8283, 1.9499], [10.7051, -6.0535, 5.8197], [8.5766, -4.9705, 9.6975], [10.5598, -6.0709, 13.662], [-2.7789, -1.8182, -1.897]]}}, "notes_on_the_results": {"doubts": ["Hop 23's Vineyard prefactor from form 1 is 340000 THz, about a hundredfold or more from our hops' median. With thermal expansion, as used, that hop's prefactor from that form is 75000 THz. We haven't tested whether the harmonic approximation holds there, so the rates or diffusion that rest on it, in RPBE, may be far off."]}}, "along c": {"the hops in one period of r²SCAN's route, each in some orientation and sense": [26, 11, 9, 10, 12, 25, 16, 18, 23, 23, 18, 16, 25, 12, 10, 9, 11, 26, 3, 2, 13, 15, 17, 8, 7, 17, 15, 13, 2, 3, 26, 11, 9, 10, 12, 25, 16, 18, 23, 23, 18, 16, 25, 12, 10, 9, 11, 26, 3, 2, 13, 15, 17, 8, 7, 17, 15, 13, 2, 3], "limiting hop": {"r²SCAN": 26, "PBEsol": 26, "RPBE": 23}, "energies and rates": "the same as in the basal plane", "log10 of the defect's own diffusion coefficient at 300 °C, in cm²/s": {"r²SCAN": -32.0, "PBEsol": -26.0, "RPBE": -25.3}, "doubts": ["Some of these results are doubtful; see the notes after them."], "notes_on_the_results": {"doubts": ["Hop 23's Vineyard prefactor from form 1 is 340000 THz, about a hundredfold or more from our hops' median. With thermal expansion, as used, that hop's prefactor from that form is 75000 THz. We haven't tested whether the harmonic approximation holds there, so the rates or diffusion that rest on it, in RPBE, may be far off."]}}}, "in a cell of 144 sites, which isn't used": {"migration barrier, eV": {"in the basal plane": {"r²SCAN": 2.9, "PBEsol": 2.45, "RPBE": 2.42}, "along c": {"r²SCAN": 2.9, "PBEsol": 2.45, "RPBE": 2.42}}}, "for reference, copper's vacancy, calculated alike": {"migration barrier, eV": {"r²SCAN": 0.81, "PBEsol": 0.82, "RPBE": 0.69}}, "doubts": ["No wider cell was run, for its cost.", "Some of these results are doubtful; see the notes after them."], "notes_on_the_results": {"doubts": ["The potential's search left paths untried or unsettled that might be lower.", "Its lowest form, or one on its route, disturbs atoms half a cell apart, and so feels its own image. A larger cell could change its energies by more than in our tests. ", "From r²SCAN with 144 sites to r²SCAN with the 192 that are used, its barrier in the basal plane goes from 2.90 to 3.67 eV and its barrier along c goes from 2.90 to 3.67 eV. That may come from the cell, or from a form or route that one search missed.", "The search found other magnetic states, lower by up to 0.02 eV in r²SCAN. Their energies are used, but their structures weren't relaxed again. r²SCAN tends to overstate metals' magnetism.", "The crystal distorts easily: one vacancy or antisite can shift half of the bulk cell's atoms by about 0.07 Å or more, so its defects' energies and entropies may depend on the cell more than most crystals' do.", "In r²SCAN, PBEsol and RPBE one defect would take over 5% of the sites (stoichiometric) at some temperature up to 400 °C, so the dilute model gives no values there."]}, "run_times": ["r²SCAN relaxation of the crystal, and its stresses in each functional, in our DFT code (8 atoms): 67 s on 16 vCPUs (AMD EPYC).", "r²SCAN relaxation in our DFT code (144 atoms): 7 s on one H200.", "r²SCAN single point, with a search for lower electronic states, in our DFT code (144 atoms): 22 s on one H200.", "PBEsol single point, with a search for lower electronic states, in our DFT code (144 atoms): 13 s on one H200.", "RPBE single point, with a search for lower electronic states, in our DFT code (144 atoms): 13 s on one H200.", "r²SCAN vibrations in our DFT code, 2 runs (144 atoms): 16 s each on one H200.", "search for forms and paths on a learned potential, 2 runs (143 to 191 atoms): 11,995 to 21,932 s each on 16 vCPUs (AMD EPYC).", "r²SCAN single points on proposed structures in our DFT code, 7 runs (143 atoms): 242 to 601 s each on 16 vCPUs (AMD EPYC, Intel Xeon, Intel Xeon 6975P-C, Intel Xeon Platinum 8488C).", "r²SCAN relaxation in our DFT code, 56 runs (143 to 192 atoms): 10 to 22 s each on one H100.", "r²SCAN climbing-image elastic band in our DFT code, 75 runs (143 to 191 atoms): 30 to 241 s each on one H100.", "r²SCAN climbing-image elastic band in our DFT code, 5 runs (143 atoms): 671 to 1,936 s each on 16 vCPUs (AMD EPYC, AMD EPYC 9755, AMD EPYC 9R45, Intel Xeon).", "r²SCAN single point, with a search for lower electronic states, in our DFT code, 75 runs (143 to 192 atoms): 23 to 73 s each on one H100.", "PBEsol single point, with a search for lower electronic states, in our DFT code, 73 runs (143 to 192 atoms): 13 to 23 s each on one H100.", "RPBE single point, with a search for lower electronic states, in our DFT code, 74 runs (143 to 192 atoms): 15 to 33 s each on one H100.", "r²SCAN vibrations, for some of the atoms, in our DFT code, 54 runs (143 to 191 atoms): 140 to 262 s each on one H100.", "r²SCAN single point, with a search for lower electronic states, in our DFT code, in which at least one calculation stopped for want of memory, 2 runs (143 atoms): 798 to 2,102 s each on 16 vCPUs (AMD EPYC, AMD EPYC 9755).", "PBEsol single point, with a search for lower electronic states, in our DFT code, 13 runs (143 atoms): 99 to 534 s each on 16 vCPUs (AMD EPYC, AMD EPYC 9755, AMD EPYC 9R45, Intel Xeon, Intel Xeon 6975P-C, Intel Xeon Platinum 8488C).", "r²SCAN single point, with a search for lower electronic states, in our DFT code, 11 runs (143 atoms): 348 to 1,555 s each on 16 vCPUs (AMD EPYC, AMD EPYC 9755, Intel Xeon, Intel Xeon 6975P-C, Intel Xeon Platinum 8259CL, Intel Xeon Platinum 8488C).", "RPBE single point, with a search for lower electronic states, in our DFT code, 12 runs (143 atoms): 106 to 681 s each on 16 vCPUs (AMD EPYC, Intel Xeon, Intel Xeon 6975P-C, Intel Xeon Platinum 8488C).", "r²SCAN vibrations, for some of the atoms, in our DFT code, 18 runs (143 atoms): 4,398 to 24,399 s each on 16 vCPUs (AMD EPYC, AMD EPYC 9755, AMD EPYC 9R45, Intel Xeon, Intel Xeon 6975P-C).", "r²SCAN vibrations in our DFT code, 2 runs (192 atoms): 22 to 24 s each on one H100.", "r²SCAN single points on proposed structures in our DFT code, 12 runs (191 atoms): 10 to 25 s each on one H100.", "r²SCAN relaxation in our DFT code (191 atoms): 1,529 s on 16 vCPUs (Intel Xeon).", "search for forms and paths on a learned potential (191 atoms): 11,991 s on 32 vCPUs (AMD EPYC)."]}